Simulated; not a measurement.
{"formula": "MgVF6", "space_group": "P-1", "property": "lattice thermal conductivity", "of": {"temperature_K": 600}, "method": {"name": "the phonons' Boltzmann equation with three-phonon, four-phonon and isotope scattering but none by spins, and wave-like tunnelling between branches, on forces from r²SCAN+U", "program": "The DFT code, phono3py 4.13 and FourPhonon 1.3, with our own scripts for the force constants", "known_error": "Our test against measurement left out runs that failed such a check."}, "notes": ["The crystal is taken as perfectly ordered, and any mixing of its elements on one kind of site, as in a solid solution, would usually lower the conductivity, and greatly if their masses differ widely.", "The forces are those of the ferromagnetic state that was calculated, at 0 K. Heat that the spins carry is left out, and so is their scattering of phonons. That scattering would lower the lattice's part, above all where the spins are disordered. In our test at 300 K, MnF₂, MnO and MnTe, and NiO and Fe₂O₃ with a U, came out at 0.7 to 1.4 times their measured conductivities, but Cr₂O₃ at 3.4 times.", "An element's sites are numbered in the order in which the structure lists them.", "Wavevectors q are in the reciprocal axes of the conventional cell.", "The remaining notes are on the crystal's structure and ground state.", "In our tests on five chlorides and bromides, the gap in r²SCAN with a U was up to 1.5 eV too narrow. We have tested no fluoride, whose gap may be several eV too narrow.", "r²SCAN+U can choose the wrong magnetic order, or give one to a crystal that really has none.", "A U can give moments to a compound with one d electron that really has none, as it does the metal SrVO₃, and VO₂, whose ions really pair.", "With a U, an order of the d orbitals can distort a crystal far more than it really does."], "caution": "Some of these results are doubtful; see the notes after them.", "structure": {"cell": {"a": 5.068, "b": 5.091, "c": 5.312, "alpha": 62.1, "beta": 61.61, "gamma": 60.46}, "sites": [["Mg", "1a", 0, 0, 0], ["V", "1h", 0.5, 0.5, 0.5], ["F", "2i", 0.1528, 0.7409, 0.7437], ["F", "2i", 0.2662, 0.6446, 0.2533], ["F", "2i", 0.3612, 0.1617, 0.7358]], "relaxed_in": "r²SCAN+U (U = 1 eV on V)", "starting_structure": "a calculated one from the Materials Project"}, "values": {"conductivity_W_per_m_K": null}, "ground_state": {"method": "r²SCAN+U", "program": "dft", "energy_above_hull_meV_per_atom": 0, "magnetic_order": "ferromagnetic", "kind_of_order_is_decided_in_this_method": false}, "notes_on_the_results": {"notes": ["Those differ slightly, which adds to the error of any difference between the runs, and can by itself fail a check.", "The conductivity isn't settled, since the fitted force constants miss the cubic forces by 31.4%, where the limit is 25%. That is a failure of the fit, which in a magnet or a metal can come of the electrons changing their state as the atoms move.", "Its phonons' widths are on average 8.1% of their frequencies, where we trust this perturbation theory only up to 8%. The solution itself came to 2.23 W/(m K), as a mean over directions. That and the figures below may be far off, and count as no values. In our tests, crystals that were too anharmonic mostly came out at 0.4 to 0.9 times their measured conductivities, but CuI at 4 times. The force constants were fitted to the forces in 178 randomly displaced supercells, with Born charges found by perturbation theory with PBEsol+U, on the crystal as relaxed in that, with a U of 2.4 eV on V.", "By direction, the solution came to 2.10 W/(m K) along a, 2.07 along b and 2.35 along c, and its principal values are 2.05, 2.09 and 2.55. The lowest lies 18° from the normal to a and c.", "The heat capacity is 3.13 MJ/(m³ K). In displacements as large as classical thermal motion's, the cubic forces are 26% of the harmonic ones. The strongest bonds set that figure, which says little of a loosely held atom. Over all the modes, most of which carry little heat, the phonons' widths are on average 8.1% of their frequencies. Four-phonon collisions make 31% of the scattering of those that carry the heat.", "Half of the heat is carried by phonons below 95 cm⁻¹, and nine tenths below 410, in a spectrum that reaches 740. Half is carried by free paths of over 1.4 nm, in modes that hold 5.2% of the heat capacity. Half is carried by phonons that are faster than 2.8 km/s, and half by those that live longer than 0.64 ps. These medians follow whichever modes still carry the heat, so more scattering can raise them.", "By frequency, in steps of 100 cm⁻¹ from zero, the shares of the heat are 52, 15, 11, 11, 5 and 2%, with 4% above 600. By branch, counted from the lowest at each wavevector, the first 6 carry 25, 20, 11, 2, 3 and 2%, and the other 18 together 36%.", "These are the 8 modes with the largest shares of the heat on this mesh of 1,331 wavevectors, each with its number of equivalent wavevectors, its frequency, speed and lifetime, and their joint share: branch 3 at q = (0, 0, 1/11), ×2, 37 cm⁻¹, 5.4 km/s, 5.1 ps, 1.1%; branch 1 at q = (1/11, 1/11, 1/11), ×2, 25 cm⁻¹, 4.9 km/s, 5.5 ps, 1.1%; branch 2 at q = (0, 1/11, 0), ×2, 27 cm⁻¹, 4.9 km/s, 5.0 ps, 0.9%; branch 1 at q = (1/11, 0, 0), ×2, 24 cm⁻¹, 4.7 km/s, 4.3 ps, 0.8%; branch 2 at q = (1/11, 0, 0), ×2, 30 cm⁻¹, 5.2 km/s, 3.3 ps, 0.7%; branch 3 at q = (1/11, 1/11, 1/11), ×2, 31 cm⁻¹, 4.6 km/s, 3.6 ps, 0.6%; branch 3 at q = (0, 1/11, 0), ×2, 32 cm⁻¹, 4.7 km/s, 3.5 ps, 0.6%; branch 3 at q = (1/11, 0, 0), ×2, 30 cm⁻¹, 4.6 km/s, 3.5 ps, 0.6%. The modes nearest Γ also stand for the longer waves that the mesh misses, so their shares, and those of the lowest frequencies, depend on the mesh. The four-phonon rates are sampled at random, so the lifetime and share of a mode that is scattered mostly that way can be far off.", "It would be 37% higher without four-phonon scattering, the same with one isotope of each element, and 1% lower by relaxation times, which treat every collision as resisting the flow. Tunnelling between modes gives 34% of it, or 0.77 W/(m K), which is left out of the shares of the heat above. Our own correction for the longest sound waves, which phono3py's mesh samples poorly, gives 4% of the conductivity. In grains of 100 nm, whose walls scatter every phonon, it is 2.16 W/(m K), or 97% as much. That includes 0.77 W/(m K) of tunnelling, which was calculated again with the walls' scattering added to the modes' widths. Of the heat in those grains, tunnelling aside, half is carried below 101 cm⁻¹ and nine tenths below 416, and the lowest three branches carry 54%. With tunnelling, the conductivity within such a grain is 2.04 W/(m K) along a, 2.01 along b and 2.27 along c. Tunnelling isn't calculated again for the mean values without four-phonon scattering and with one isotope of each element, but is held at 0.77 W/(m K).", "By the fitted force constants, the lowest optical mode at Γ is 90 cm⁻¹, with 100% of its kinetic energy on F (47% on F2 and 42% on F3); and the lowest mode of the waves that double the cell, at q = (1/2, 0, 1/2), is 66 cm⁻¹, with 55% of its kinetic energy on F (30% on F1 and 22% on F3), 30% on V and 15% on Mg. A mode can be low because its atoms are heavy, so these shares needn't show which atom is held most loosely.", "At 600 K its phonons are strongly damped. Heat then also shifts their frequencies, which is left out, and can change the value by a third or more.", "A separate calculation of its harmonic spectrum, by frozen waves, found no imaginary mode at its own wavevectors.", "The remaining notes are on the crystal's structure and ground state.", "The crystal's relaxation began in space group R-3 with 8 atoms in the primitive cell, and didn't keep that symmetry.", "The magnetic order is undecided, since the lowest states are too close to rank with confidence.", "The gap depends on the order: in r²SCAN+U and on the same k-points, another state, with opposed spins and no net moment, has a gap that is 0.06 eV wider."]}, "run_times": {"this_property": ["Drawing of randomly displaced supercells: 1 s on 4 vCPUs (AMD EPYC).", "r²SCAN+U single point, 161 runs (spin-polarised): from 15 s (24 atoms, 24 k-points) to 4.3 min (40 atoms, 50 k-points) on 16 vCPUs (AMD EPYC), summing to 2.1 h.", "r²SCAN+U single point, 18 runs (24 atoms, 18 k-points, spin-polarised): 30 s to 1.9 min each on 4 vCPUs (AMD EPYC), summing to 21 min.", "r²SCAN+U single point, 3 runs (spin-polarised): from 98 s (40 atoms, 12 k-points) to 8.6 min (40 atoms, 16 k-points) on 16 vCPUs (AMD EPYC), summing to 16 min.", "PBEsol+U single point, 4 runs (8 atoms, spin-polarised): from 5 s (48 k-points, light settings) to 10 s (108 k-points) on 4 vCPUs (AMD EPYC), summing to 30 s.", "PBEsol+U search for the lowest filling of the orbitals, 2 runs (8 atoms, 3×3×3 k-mesh, spin-polarised, light settings): 5 to 26 s each on 4 vCPUs (AMD EPYC).", "PBEsol+U relaxation, 2 runs (8 atoms, spin-polarised): 15 s (108 k-points, 9 steps) and 17 s (7×7×7 k-mesh, 2 steps) on 16 vCPUs (AMD EPYC).", "PBEsol+U single point with band energies, 2 runs (8 atoms, 7×7×7 k-mesh, spin-polarised): 11 s (bands at 30 k-points) and 12 s (bands at 262 k-points) on 16 vCPUs.", "PBEsol+U DFPT permittivity and Born charges with their ground state (8 atoms, 6×6×6 k-mesh, further k-points of its own for the field's response, spin-polarised): 1.8 min on 16 vCPUs (AMD EPYC).", "phono3py and FourPhonon, phonon Boltzmann transport with three-phonon scattering and randomly sampled four-phonon processes, after a fit of force constants to given forces (8 atoms, 1,331 three-phonon q-points): 8.8 min on 16 vCPUs (AMD EPYC).", "Together these used 43 vCPU-hours."]}}